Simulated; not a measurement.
{"film": "amorphous In–Ga–Zn oxide (In:Ga:Zn = 2:1:3)", "defect": "an oxygen vacancy", "method": "Plane-wave PAW DFT in VASP 6.6.1, with the potentials In_d, Ga_d_GW, Zn, O and H, at 450 eV, in a periodic amorphous cell of about 72 metal atoms, made self-consistent at the one k-point (¼, ¼, ¼). Each run begins with a rough one in PBEsol, which in a charged cell gives a BRMIX warning, as it starts from neutral atoms. Every run is a single point at a structure that r²SCAN relaxed in our DFT code, in a cell that a learned potential had quenched. A defect's structure is a minimum from a search about one site. It needn't be the lowest there, nor its charge the stable one. The cell has one defect for about 100 O, and a uniform background cancels any charge. Its O are matched to the perfect film's by the least movement, which also names any vacant site, and a distance from the defect is from the nearest of that site and its H. r²SCAN and LAK are meta-GGAs, and HSE06 is a screened hybrid. A shift is a core electron's binding energy, as XPS sees it, less its element's mean in the perfect cell. An initial-state shift has no hole, and is that of the depth of r²SCAN's 1s level, for the metals too. A shift with the hole comes from the cost in total energy of taking an electron from one atom's O 1s, In 3d, Ga 2p or Zn 2p shell and out of the cell, while the valence electrons relax, without spin, and the atoms and the other core electrons are held. That cost less the 1s level's depth is set against its mean over eight O, or two atoms of that metal, drawn at random from the perfect cell, and the difference is added to the initial-state shift. A defect's cell is aligned with the perfect one on the levels of the half of the atoms that lie furthest from the defect. The atoms described are any hydroxyl's O, the nearest metal to any H on metal and, where electrons are trapped, the nearby metal or pair of metals whose spheres gain most s electrons in r²SCAN. Beside an H, those must also match the metals that hold the electrons in our DFT code. If that leaves no O or no metal, the most changed one is added, which is that within 4 Å whose 1s level the defect moves most, up or down. In, Ga and Zn count as bonded to O within 2.65, 2.35 and 2.5 Å, and to H within 2.45, 2.2 and 2.25, and H to O within 1.3.", "film's_making": "The film is modelled by 7 cubic, periodic and stoichiometric cells of 162 atoms, with no surface and no hydrogen of their own. A learned potential cooled each from a melt, at 10 K/ps from 1,900 to 700 K, at no pressure. 3 more of this film's cells were dropped for beginning to crystallise. r²SCAN relaxed the cells to zero pressure, though a cube keeps a shear stress of about 1 GPa, and aged them: it put a vacancy (neutral, and +2) or a proton at each O, or a hydride beside each metal atom, relaxed, undid that and relaxed again, and kept any form that was over 0.04 eV lower with no O–O or metal–metal bond. A wider search can still find lower ones. A sputtered or ALD film isn't made so, and its structure may differ.", "known_errors": "An initial-state shift can have the wrong sign beside a defect: in our first 450 or so defects, r²SCAN's hole added 0.4 to 1.0 eV at a hydroxyl, and took 0.3 to 1.0 eV from a metal with trapped electrons, 0.2 ± 0.1 from a hydride's metal and 0.1 ± 0.2 from an O beside a vacancy. Beside a charged defect that was alone, with no free carriers, the shifts would be roughly 0.2 eV higher for each positive charge and lower for each negative one, which can be 100% of them, and that isn't added. The few drawn atoms leave the zero of the shifts with a hole unsure by about 0.04 eV, or 8% of a shift of 0.5 eV. In five defects' cells, a cutoff of 600 eV or four k-points moved r²SCAN's shifts by at most 0.01 eV, or 2% of their mean size. Between gases, such shifts were within about 5% of those of PySCF with all electrons, though each metal had only two or three gases. No larger cell was tried, and no second code has repeated a film.", "lab_check": "Against hydroxyls' measured O 1s shifts in eight crystalline hydroxides and oxyhydroxides, r²SCAN's were 14% (0.16 eV) off on average, mostly too small, which passes our bar of 25%. LAK's and HSE06's were 12% off. In amorphous InGaZnO₄, ZnGa₂O₄ and ZnAl₂O₄, seven separations of O 1s from a metal's line, less the same in that metal's own oxide, were 92% (0.23 eV) off in r²SCAN, which misses that bar, though the sources themselves scatter by 0.1 to 0.3 eV. The shifts of metal–metal bonds in GaSe and InSe had the right sign and were 33% too small, but are too few for a test. No shift at a vacancy or a hydride was checked.", "series": "XPS shifts: oxygen vacancies in amorphous In–Ga–Zn oxide (In:Ga:Zn = 2:1:3)", "cell": {"name": "cell 4, site 117", "atoms_with_no_defect": "In24 Ga12 Zn36 O90", "side_Å": 12.63, "film's_density_g/cm³": 6.06}, "charge": "+2", "metals_about_the_vacant_site_in_the_perfect_film": "In2Zn2", "atoms_within_4_Å_of_the_defect_or_described_below,_by_their_numbers_in_this_cell,_xyz_in_Å": "the vacant site: 0.00 0.00 0.00; O 88: 1.61 0.64 -0.26; Zn 39: 1.18 -0.86 1.00; O 77: -0.52 -0.98 1.99; In 17: -2.13 0.40 1.39; Zn 65: 1.31 0.43 -2.18; O 127: -0.55 1.58 2.12; In 20: 1.10 2.28 1.00; O 128: -2.84 1.06 -0.50; O 100: -0.12 -3.10 0.04; O 134: -0.37 1.08 -2.91; O 129: 2.01 0.52 2.36; O 73: -0.12 3.26 -0.42; O 117: 1.04 -1.43 -2.78; In 4: -1.67 2.41 -1.70; Zn 49: 0.61 -2.97 -1.74; O 96: 2.18 -2.34 1.89; In 21: 0.39 0.27 3.69; Zn 71: 3.47 1.35 -0.56; Zn 46: -0.65 -0.81 -3.72; O 125: -3.23 -1.37 1.87; In 15: -1.58 -2.75 2.43", "about_this_form": ["The film doesn't go back once this defect is undone, so its changes include a lasting rearrangement."], "atoms": [{"line": "O 1s of atom 100", "is": "the most changed O within 4 Å", "neighbours_(and_how_many_O_each_metal_has)": "Zn at 1.91 Å (4 O), Zn at 1.93 Å (4 O), Zn at 1.96 Å (4 O)", "from_the_defect_Å": 3.11, "in_the_perfect_film": "Zn at 1.95 Å (4 O), Zn at 1.98 Å (4 O), Zn at 1.98 Å (4 O), Zn at 2.04 Å (4 O)", "moved_from_there_Å": 0.2, "initial-state_shift_in_r²SCAN_eV": -0.58, "of_which_the_change_from_the_perfect_film_eV": -0.63, "shift_with_the_hole_eV": {"r²SCAN": -0.57, "LAK": -0.61, "HSE06": -0.62}}, {"line": "Zn 2p of atom 49", "is": "the most changed metal within 4 Å", "neighbours": "O at 1.91, 1.93, 1.99 and 2.01 Å; nearest metal Zn at 2.95 Å", "from_the_defect_Å": 3.49, "in_the_perfect_film": "O at 1.92, 1.97, 1.97 and 1.98 Å; nearest metal Zn at 2.98 Å", "moved_from_there_Å": 0.14, "initial-state_shift_in_r²SCAN_eV": -0.44, "of_which_the_change_from_the_perfect_film_eV": -0.36, "shift_with_the_hole_eV": {"r²SCAN": -0.53, "LAK": -0.58, "HSE06": -0.5}}], "other_atoms_within_4_Å": {"columns": "the atom (and its neighbours), its distance from the defect in Å, its initial-state shift in r²SCAN, and the change in that from the perfect film, in eV", "rows": ["O 88 (InZn3) 1.75 0.31 -0.19", "Zn 39 (4 O) 1.77 0.23 0.03", "O 77 (In3Zn) 2.28 -0.27 -0.08", "In 17 (5 O) 2.58 0.30 -0.23", "Zn 65 (4 O) 2.58 -0.33 -0.22", "O 127 (In3Zn) 2.71 -0.26 -0.48", "In 20 (6 O) 2.72 0.06 0.17", "O 128 (In3Zn) 3.07 0.37 -0.37", "O 134 (In2Zn2) 3.13 -0.04 0.18", "O 129 (In3Zn2, was In3Zn) 3.14 -0.53 -0.37", "O 73 (In2Zn2) 3.29 0.13 0.14", "O 117 (Zn4) 3.29 -0.28 -0.32", "In 4 (6 O) 3.39 -0.26 -0.08", "O 96 (InZn4) 3.72 0.39 -0.38", "In 21 (6 O) 3.72 -0.35 -0.18", "Zn 71 (5 O, was 4 O) 3.76 0.03 -0.14", "Zn 46 (4 O) 3.86 0.49 -0.02", "O 125 (In2Zn2) 3.98 0.50 -0.26", "In 15 (5 O) 3.99 -0.27 -0.27"]}, "initial-state_shifts_in_r²SCAN_of_the_cell's_89_O": {"mean_change_from_the_perfect_film_of_the_11_within_4_Å_eV": -0.25, "greatest_eV": {"here": 0.86, "at_the_same_sites_in_the_perfect_film": 0.77}, "number_over_+0.8_eV": {"here": 1, "at_the_same_sites_in_the_perfect_film": 0}}, "rough_addition_to_the_shifts_beside_the_defect_if_it_were_alone,_with_no_background_or_free_carriers,_as_a_point_charge_in_the_film's_calculated_static_permittivity_eV": 0.37, "mean_seconds_for_one_hole_on_16_vCPUs,_with_the_last_two_starting_from_r²SCAN's_orbitals": {"the start in PBEsol": 234, "r²SCAN": 350, "LAK": 385, "HSE06": 2078}, "run_times": ["r²SCAN ground state, with core levels and field gradients, in VASP, 2 runs (161 to 162 atoms): 639 to 672 s each on 16 vCPUs (AMD EPYC, Intel Xeon).", "single points with a core hole in r²SCAN, then LAK, then HSE06, in VASP, 2 runs (161 atoms): 2,638 to 3,461 s each on 16 vCPUs (AMD EPYC, Intel Xeon).", "LAK ground state, with core levels and field gradients, in VASP (161 atoms): 623 s on 16 vCPUs (AMD EPYC).", "HSE06 ground state, with core levels and field gradients, in VASP (161 atoms): 2,977 s on 16 vCPUs (AMD EPYC)."]}